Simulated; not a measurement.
{"formula": "Na3GeTe3", "space_group": "P2_1/c", "property": "relaxed structure and formation energy", "method": {"name": "r²SCAN+rVV10", "program": "dft"}, "notes": ["A learned potential took the relaxation's first steps, and DFT finished it. No distortion of lower symmetry was looked for, except any that an order of spins or orbitals brings, so the crystal may be unstable against one.", "The values with spin–orbit coupling rest on a further run, with no atom moved. All the others leave it out.", "The hull is built from a list of measured and predicted phases of these elements, in the same method. Most of those were relaxed by a learned potential and then loosely by DFT, which in a few left the potential's cell as it was.", "A label such as Na1 counts that element's sites, in the structure's order.", "The formation energy is relative to bcc Na, diamond Ge and trigonal Te.", "The gap in r²SCAN+rVV10 is typically 20 to 30% too narrow, by our tests."], "caution": "Some of these results are doubtful; see the notes after them.", "structure": {"cell": {"a": 8.829, "b": 12.828, "c": 8.876, "beta": 119.94}, "sites": [["Na", "4e", 0.0066, 0.1539, 0.0236], ["Na", "4e", 0.232, 0.0606, 0.528], ["Na", "4e", 0.4677, 0.7284, 0.2198], ["Ge", "4e", 0.3471, 0.0096, 0.9647], ["Te", "4e", 0.1586, 0.6244, 0.2282], ["Te", "4e", 0.2501, 0.1987, 0.8641], ["Te", "4e", 0.3413, 0.529, 0.7464]], "relaxed_in": "r²SCAN+rVV10", "before_relaxation": {"source": "a calculated one from the Materials Project", "space_group": "P2_1/c", "cell": {"a": 8.913, "b": 13.072, "c": 9.07, "beta": 119.77}, "sites": [["Na", "4e", 0.006, 0.1525, 0.0232], ["Na", "4e", 0.2297, 0.0573, 0.5292], ["Na", "4e", 0.4717, 0.7309, 0.2304], ["Ge", "4e", 0.3464, 0.01, 0.9651], ["Te", "4e", 0.1577, 0.6237, 0.2313], ["Te", "4e", 0.2488, 0.1983, 0.8648], ["Te", "4e", 0.3423, 0.5287, 0.7453]]}}, "values": {"formation_energy_eV_per_atom": -0.777, "energy_above_hull_meV_per_atom": 11, "cohesive_energy_eV_per_atom": 2.92, "band_gap_eV": 1.62, "gap_is_direct": true, "least_direct_gap_eV": 1.62, "density_g_per_cm3": 4.0, "volume_Å3_per_atom": 31.12, "magnetic_order": "none", "formation_energy_with_spin_orbit_eV_per_atom": -0.773, "band_gap_with_spin_orbit_eV": 1.57, "least_direct_gap_with_spin_orbit_eV": 1.57, "dimensions_of_bonding": 3, "is_polar": false, "nearest_neighbours_Å": {"Ge–Ge": 2.46, "Ge–Te": 2.58, "Na–Te": 3.07}, "neighbours": {"Na1": "6 Te at 3.16 to 3.51 Å", "Na2": "6 Te at 3.15 to 3.45 Å and 1 Ge at 3.54 Å [NaTe₆ octahedron, angles 74 to 112°]", "Na3": "5 Te at 3.07 to 3.65 Å and 1 Na at 3.67 Å [1 more Te at 4.26 Å]", "Ge": "1 Ge at 2.46 Å, 3 Te at 2.58 Å and 1 Na at 3.54 Å [GeTe₃, with angles of 110, 111 and 112°; 3 more Na at 3.72 to 3.81 Å]", "Te1": "1 Ge at 2.58 Å and 5 Na at 3.07 to 3.46 Å", "Te2 and Te3": "1 Ge at 2.58 Å and 6 Na at 3.08 to 3.65 Å"}, "lowest_mixture_of_other_formulas": [{"formula": "Na4Ge2Te5", "space_group": "P-1", "share_of_atoms": 0.786, "formation_energy_eV_per_atom": -0.702, "structure_is_from": "the Materials Project"}, {"formula": "Na2Te", "space_group": "Fm-3m", "share_of_atoms": 0.214, "formation_energy_eV_per_atom": -1.104, "structure_is_from": "the Materials Project"}], "energy_above_that_mixture_meV_per_atom": 11}, "measured": ["Measured on Na6Ge2Te6 (monoclinic): density 3.91 g/cm³ (X-ray density)."], "notes_on_the_results": {"notes": ["Through its 6 Te, Na1 shares faces with 3 Na, edges with 4 Na and 2 Ge, and corners with 11 Na (Na–Te–Na 102 to 167°) and 2 Ge. Through its 6 Te, Na2 shares faces with 3 Na, edges with 4 Na and 1 Ge, and corners with 11 Na (Na–Te–Na 102 to 147°) and 4 Ge. Through its 5 Te, Na3 shares faces with 2 Na, edges with 3 Na and 1 Ge, and corners with 12 Na (Na–Te–Na 89 to 167°) and 3 Ge. Through its 3 Te, Ge shares edges with 4 Na, and corners with 9 Na.", "Learned potentials relaxed some other structures of this formula and put them higher, and DFT didn't calculate them, so one may still be lower.", "No moments survive from a start with parallel spins.", "The band gap is direct, at a point near k = (0.14, 0, −0.29). Here k is in the reciprocal axes of the conventional cell."], "on_the_method": {"known_error": "On compounds with a large volume per atom in our tests, it missed measured formation enthalpies by 0.06 eV per atom and volumes by 1.7% on average. Its competing phases and elements may have used any of our builds. Put on one zero, their energies agreed within 0.13 meV per atom in nine of ten, but about one magnetic run in fifty ended in another state."}}, "run_times": {"relaxation_and_ground_state": ["The learned potential PET-MAD, first guess at the structure, which DFT may not use (28 atoms): 12 s on 4 vCPUs (AMD EPYC).", "r²SCAN+rVV10 single point, 2 runs (28 atoms): 12 s (8 k-points) and 35 s (12 k-points, spin-polarised) on 4 vCPUs (Intel Xeon 6975P-C).", "r²SCAN+rVV10 single point (28 atoms, 48 k-points): 15 s on 16 vCPUs (AMD EPYC).", "r²SCAN+rVV10 relaxation (28 atoms, 12 k-points, 6 steps): 24 s on 16 vCPUs (AMD EPYC).", "r²SCAN+rVV10 single point with band energies, 2 runs (28 atoms, 16 k-points): 22 s (bands at 10 k-points) and 87 s (bands at 49 k-points) on 4 vCPUs.", "r²SCAN+rVV10 single point with band energies (28 atoms, 16 k-points, bands at 38 k-points): 3 s on one H100 GPU.", "r²SCAN+rVV10+SOC single point with band energies (28 atoms, 8 k-points, bands at 13 k-points): 39 s on 16 vCPUs (AMD EPYC).", "Together these used 32 vCPU-minutes and 3 s of an H100."]}}